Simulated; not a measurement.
{"formula": "C30H38N4O6S2", "space_group": "P-1", "property": "electric field gradients and quadrupole couplings", "method": {"name": "r²SCAN+rVV10", "program": "dft", "known_error": "In our tests on 74 crystals, 83 quadrupole couplings of various elements lay typically 10% from the measured ones, and within 25% four times in five, though small ones can be far off."}, "notes": ["The gradients are for atoms at rest. Vzz is the tensor's principal value of largest size. A coupling is the size of eQVzz/h, for the isotope's tabulated quadrupole moment Q (Stone, IAEA, INDC(NDS)-0833, 2021). A site's number counts its element's sites in the structure's order.", "Our tests had no ²H, and no ¹⁴N in a molecule. Where water or a CH₃, NH₃ or NH₄ group turns, a measured coupling is an average, and can be far smaller.", "The remaining notes are on the crystal's structure and ground state.", "In a crystal of molecules, the gap in r²SCAN+rVV10 was typically 35 to 45% narrower than by G₀W₀ in our tests."], "caution": "Some of these results are doubtful; see the notes after them.", "values": {"sites": {"C1": {"Vzz_1e21_V_per_m2": -1.3, "asymmetry": 0.69}, "C2": {"Vzz_1e21_V_per_m2": 3.13, "asymmetry": 0.17}, "C3": {"Vzz_1e21_V_per_m2": 3.51, "asymmetry": 0.43}, "C4": {"Vzz_1e21_V_per_m2": 3.32, "asymmetry": 0.22}, "C5": {"Vzz_1e21_V_per_m2": 3.19, "asymmetry": 0.18}, "C6": {"Vzz_1e21_V_per_m2": 0.78, "asymmetry": 0.27}, "C7": {"Vzz_1e21_V_per_m2": 2.67, "asymmetry": 0.16}, "C8": {"Vzz_1e21_V_per_m2": -2.03, "asymmetry": 0.39}, "C9": {"Vzz_1e21_V_per_m2": 2.75, "asymmetry": 1.0}, "C10": {"Vzz_1e21_V_per_m2": 3.88, "asymmetry": 0.25}, "C11": {"Vzz_1e21_V_per_m2": 2.62, "asymmetry": 0.18}, "C12": {"Vzz_1e21_V_per_m2": 2.05, "asymmetry": 0.2}, "C13": {"Vzz_1e21_V_per_m2": 3.09, "asymmetry": 0.14}, "C14": {"Vzz_1e21_V_per_m2": 1.88, "asymmetry": 0.35}, "C15": {"Vzz_1e21_V_per_m2": 3.08, "asymmetry": 0.19}, "H1": {"Vzz_1e21_V_per_m2": 2.62, "asymmetry": 0.08, "isotope": "2H", "quadrupole_coupling_size_MHz": 0.181, "highest_NQR_line_MHz": 0.14}, "H2": {"Vzz_1e21_V_per_m2": 3.63, "asymmetry": 0.16, "isotope": "2H", "quadrupole_coupling_size_MHz": 0.251, "highest_NQR_line_MHz": 0.198}, "H3": {"Vzz_1e21_V_per_m2": 2.77, "asymmetry": 0.02, "isotope": "2H", "quadrupole_coupling_size_MHz": 0.191, "highest_NQR_line_MHz": 0.145}, "H4": {"Vzz_1e21_V_per_m2": 2.75, "asymmetry": 0.04, "isotope": "2H", "quadrupole_coupling_size_MHz": 0.19, "highest_NQR_line_MHz": 0.144}, "H5": {"Vzz_1e21_V_per_m2": 2.83, "asymmetry": 0.07, "isotope": "2H", "quadrupole_coupling_size_MHz": 0.196, "highest_NQR_line_MHz": 0.15}, "H6": {"Vzz_1e21_V_per_m2": 2.56, "asymmetry": 0.07, "isotope": "2H", "quadrupole_coupling_size_MHz": 0.177, "highest_NQR_line_MHz": 0.136}, "H7": {"Vzz_1e21_V_per_m2": 2.63, "asymmetry": 0.06, "isotope": "2H", "quadrupole_coupling_size_MHz": 0.182, "highest_NQR_line_MHz": 0.139}, "H8": {"Vzz_1e21_V_per_m2": 2.83, "asymmetry": 0.05, "isotope": "2H", "quadrupole_coupling_size_MHz": 0.196, "highest_NQR_line_MHz": 0.149}, "H9": {"Vzz_1e21_V_per_m2": 2.95, "asymmetry": 0.08, "isotope": "2H", "quadrupole_coupling_size_MHz": 0.204, "highest_NQR_line_MHz": 0.157}, "H10": {"Vzz_1e21_V_per_m2": 2.23, "asymmetry": 0.06, "isotope": "2H", "quadrupole_coupling_size_MHz": 0.154, "highest_NQR_line_MHz": 0.118}, "H11": {"Vzz_1e21_V_per_m2": 2.57, "asymmetry": 0.06, "isotope": "2H", "quadrupole_coupling_size_MHz": 0.178, "highest_NQR_line_MHz": 0.136}, "H12": {"Vzz_1e21_V_per_m2": 3.4, "asymmetry": 0.17, "isotope": "2H", "quadrupole_coupling_size_MHz": 0.235, "highest_NQR_line_MHz": 0.186}, "H13": {"Vzz_1e21_V_per_m2": 2.86, "asymmetry": 0.06, "isotope": "2H", "quadrupole_coupling_size_MHz": 0.198, "highest_NQR_line_MHz": 0.151}, "H14": {"Vzz_1e21_V_per_m2": 2.79, "asymmetry": 0.04, "isotope": "2H", "quadrupole_coupling_size_MHz": 0.193, "highest_NQR_line_MHz": 0.147}, "H15": {"Vzz_1e21_V_per_m2": 2.87, "asymmetry": 0.07, "isotope": "2H", "quadrupole_coupling_size_MHz": 0.198, "highest_NQR_line_MHz": 0.152}, "H16": {"Vzz_1e21_V_per_m2": 2.68, "asymmetry": 0.07, "isotope": "2H", "quadrupole_coupling_size_MHz": 0.185, "highest_NQR_line_MHz": 0.142}, "H17": {"Vzz_1e21_V_per_m2": 2.83, "asymmetry": 0.05, "isotope": "2H", "quadrupole_coupling_size_MHz": 0.196, "highest_NQR_line_MHz": 0.15}, "H18": {"Vzz_1e21_V_per_m2": 2.88, "asymmetry": 0.05, "isotope": "2H", "quadrupole_coupling_size_MHz": 0.199, "highest_NQR_line_MHz": 0.152}, "H19": {"Vzz_1e21_V_per_m2": 2.84, "asymmetry": 0.08, "isotope": "2H", "quadrupole_coupling_size_MHz": 0.196, "highest_NQR_line_MHz": 0.151}, "O1": {"Vzz_1e21_V_per_m2": 12.4, "asymmetry": 0.08, "isotope": "17O", "quadrupole_coupling_size_MHz": 7.69, "highest_NQR_line_MHz": 2.3}, "O2": {"Vzz_1e21_V_per_m2": 12.3, "asymmetry": 0.12, "isotope": "17O", "quadrupole_coupling_size_MHz": 7.6, "highest_NQR_line_MHz": 2.27}, "O3": {"Vzz_1e21_V_per_m2": 12.3, "asymmetry": 0.23, "isotope": "17O", "quadrupole_coupling_size_MHz": 7.61, "highest_NQR_line_MHz": 2.26}, "N1": {"Vzz_1e21_V_per_m2": 2.83, "asymmetry": 0.91, "Vzz_axis": "at 87° to the line to its nearest atom, an H", "isotope": "14N", "quadrupole_coupling_size_MHz": 1.4, "highest_NQR_line_MHz": 1.37}, "N2": {"Vzz_1e21_V_per_m2": -8.49, "asymmetry": 0.25, "Vzz_axis": "at 73° to the line to its nearest atom, an H", "isotope": "14N", "quadrupole_coupling_size_MHz": 4.2, "highest_NQR_line_MHz": 3.41}, "S": {"Vzz_1e21_V_per_m2": -1.28, "asymmetry": 0.77, "isotope": "33S", "quadrupole_coupling_size_MHz": 2.15, "highest_NQR_line_MHz": 1.18}}}, "structure": {"cell": {"a": 5.577, "b": 9.51, "c": 14.239, "alpha": 101.58, "beta": 98.08, "gamma": 98.69}, "sites": [["C", "2i", 0.002, 0.3303, 0.212], ["C", "2i", 0.0217, 0.4491, 0.2897], ["C", "2i", 0.033, 0.5118, 0.9518], ["C", "2i", 0.0497, 0.8265, 0.4537], ["C", "2i", 0.0851, 0.8816, 0.2964], ["C", "2i", 0.1667, 0.8288, 0.5554], ["C", "2i", 0.1886, 0.8843, 0.3913], ["C", "2i", 0.1632, 0.1788, 0.7371], ["C", "2i", 0.1883, 0.2448, 0.2105], ["C", "2i", 0.2093, 0.7037, 0.8712], ["C", "2i", 0.1984, 0.2346, 0.5819], ["C", "2i", 0.2218, 0.4863, 0.3658], ["C", "2i", 0.3056, 0.2376, 0.6767], ["C", "2i", 0.3905, 0.2837, 0.2873], ["C", "2i", 0.407, 0.4031, 0.3634], ["H", "2i", 0.0032, 0.7311, 0.9855], ["H", "2i", 0.0139, 0.0695, 0.1015], ["H", "2i", 0.1622, 0.9318, 0.6051], ["H", "2i", 0.0715, 0.741, 0.5831], ["H", "2i", 0.1226, 0.4861, 0.7099], ["H", "2i", 0.1774, 0.4523, 0.9314], ["H", "2i", 0.1276, 0.5223, 0.1064], ["H", "2i", 0.1964, 0.9241, 0.2482], ["H", "2i", 0.233, 0.5797, 0.4251], ["H", "2i", 0.2827, 0.6978, 0.0186], ["H", "2i", 0.2965, 0.819, 0.8906], ["H", "2i", 0.3076, 0.0672, 0.1413], ["H", "2i", 0.3078, 0.2822, 0.5348], ["H", "2i", 0.36, 0.8187, 0.5586], ["H", "2i", 0.3827, 0.9299, 0.4171], ["H", "2i", 0.3499, 0.639, 0.8545], ["H", "2i", 0.4973, 0.2873, 0.7039], ["H", "2i", 0.4327, 0.5681, 0.5789], ["H", "2i", 0.4659, 0.7816, 0.7145], ["O", "2i", 0.1016, 0.1659, 0.9119], ["O", "2i", 0.4127, 0.0421, 0.8458], ["O", "2i", 0.4851, 0.3085, 0.8919], ["N", "2i", 0.1301, 0.6692, 0.9621], ["N", "2i", 0.1808, 0.1316, 0.1323], ["S", "2i", 0.3012, 0.1726, 0.8556]], "relaxed_in": "r²SCAN+rVV10", "starting_structure": "a measured one from the Crystallography Open Database"}, "ground_state": {"method": "r²SCAN+rVV10", "program": "dft", "energy_above_hull_meV_per_atom": 154, "magnetic_order": "none"}, "notes_on_the_results": {"notes": ["By Löwdin's projections, N1's p orbital along the axis of Vzz holds 1.21 electrons, and the two across it 1.37 each on average; N2's p orbital along the axis of Vzz holds 1.71 electrons, and the two across it 1.27 each on average. These counts move charge from anions to cations, so they compare only between sites with like neighbours, and to about 0.03 electron. In our tests such counts followed large changes of a gradient, but not always those of about 10%.", "Where the asymmetry is near 1, Vzz's sign and axis say little."]}, "run_times": {"this_property": ["r²SCAN+rVV10 single point with electric field gradients (80 atoms, 60 k-points): 46 s on 16 vCPUs (Intel Xeon).", "r²SCAN+rVV10 single point (80 atoms, 60 k-points): 84 s on 16 vCPUs (Intel Xeon).", "Together these used 35 vCPU-minutes."]}}